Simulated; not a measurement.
{"formula": "Mg3Ni2Pd", "space_group": "P4/mmm", "property": "magnetic moments under pressure", "method": {"name": "r²SCAN, from cells of slightly less and more volume with the shape and atoms relaxed, at 0 K", "program": "dft", "known_error": "In our tests of r²SCAN on three strongly magnetic metals, the net moment's fall with pressure was within 12% of the measured one in two of them, but three times too small in YFe₂, and in 29 crystals whose d ln m/d ln V was 1 or more, another meta-GGA found no magnetic order in half, and typically differed by a factor of two in the rest."}, "caution": "The crystal's structure or ground state is in some doubt; see the notes after the results.", "values": {"log_moment_slope_with_log_volume": 2.2, "hydrostatic_bulk_modulus_GPa": 98.2}, "structure": {"cell": {"a": 3.063, "c": 9.211}, "sites": [["Mg", "1a", 0, 0, 0], ["Mg", "2g", 0, 0, 0.3235], ["Ni", "2h", 0.5, 0.5, 0.1599], ["Pd", "1d", 0.5, 0.5, 0.5]], "relaxed_in": "r²SCAN", "starting_structure": "a calculated one from the Alexandria database"}, "ground_state": {"method": "r²SCAN", "program": "dft", "energy_above_hull_meV_per_atom": 54, "magnetic_order": "ferromagnetic"}, "notes_on_the_results": {"notes": ["With 2% less and more volume (steps of 0.02 in ln V), and the shape and atoms relaxed, in the same magnetic order, the pressure changes by +2.05 and −1.88 GPa, which is a bulk modulus of 98.2 GPa. Each 1% of volume changes a by 0.35% and c by 0.31%.", "The integral of the spin density's size, which is 0.16 μB per atom, changes by −4.39% when squeezed and by +4.40% when stretched, so d ln m/d ln V is 2.20. The net moment changes by −0.011 and +0.010 μB per formula unit.", "The remaining notes are on the crystal's structure and ground state.", "DFT often gives a metal weak moments that the real one lacks, so this one's may not be real."]}, "run_times": {"this_property": ["r²SCAN relaxation in a fixed cell, 7 runs (6 atoms, 1,014 k-points, spin-polarised): from 9 s (2 steps) to 18 s (3 steps) on 16 vCPUs, summing to 92 s."]}}